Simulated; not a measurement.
{"formula": "LiPa5S8", "space_group": "C2", "property": "relaxed structure and formation energy", "method": {"name": "r²SCAN", "program": "dft", "known_error": "On compounds of Pa to Cm in our tests, with or without rVV10, it missed over 50 measured formation enthalpies by 0.07 to 0.08 eV per atom and 147 volumes by 2.2% on average. Its competing phases and elements may have used any of our builds. Put on one zero, their energies agreed within 0.13 meV per atom in nine of ten, but about one magnetic run in fifty ended in another state."}, "notes": ["A learned potential took the relaxation's first steps, and DFT finished it. No distortion of lower symmetry was looked for, except any that an order of spins or orbitals brings, so the crystal may be unstable against one.", "The values with spin–orbit coupling rest on a further run, with no atom moved and the spins started along c. All the others leave it out. With Pa to Cm we haven't tested the coupling's effect on the formation energy against measurement, and it can differ much between functionals and between programs.", "The hull is built from a list of measured and predicted phases of these elements, in the same method. Most of those were relaxed by a learned potential and then loosely by DFT, which in a few left the potential's cell as it was.", "In our tests the cohesive energies of Th to Cm missed by up to 1 eV per atom.", "A label such as Pa1 counts that element's sites, in the structure's order.", "The formation energy is relative to bcc Li, tetragonal Pa and orthorhombic S₈.", "Our list of phases has no other structure of this formula, so none was compared.", "Few compounds of Pa have been made, so a missing competing phase is likelier than usual.", "A partly filled 5f shell has several states in r²SCAN, and a calculation can end in one that is up to 0.1 eV per atom above the lowest, with another gap and another ranking of the magnetic orders. An order of the 5f electrons can distort a crystal far more here than it really does: in our tests it strained a cubic one by 3.5%.", "The moments on protactinium are the spins alone, without the orbital moment, which opposes the spin and is usually as large or larger. The real moments on protactinium, and their order, may be quite different, or they may vanish.", "Protactinium has no stable isotope, so this crystal is radioactive.", "r²SCAN can give a metal moments that are too large, or that the real one lacks, and can choose the wrong order."], "caution": "Some of these results are doubtful; see the notes after them.", "structure": {"cell": {"a": 11.497, "b": 8.509, "c": 8.163, "beta": 134.59}, "sites": [["Li", "2a", 0, 0, 0], ["Pa", "2b", 0, 0.2373, 0.5], ["Pa", "4c", 0.1186, 0.6196, 0.8678], ["Pa", "4c", 0.25, 0.3504, 0.3739], ["S", "4c", 0.0689, 0.9452, 0.7534], ["S", "4c", 0.0829, 0.2982, 0.9019], ["S", "4c", 0.1815, 0.6722, 0.2619], ["S", "4c", 0.1856, 0.5257, 0.6144]], "relaxed_in": "r²SCAN", "before_relaxation": {"source": "a calculated one from the Alexandria database", "space_group": "I-4", "cell": {"a": 8.108, "c": 8.362}, "sites": [["Li", "2a", 0, 0, 0], ["Pa", "2c", 0, 0.5, 0.25], ["Pa", "8g", 0.1197, 0.2487, 0.6332], ["S", "8g", 0.0715, 0.3181, 0.9584], ["S", "8g", 0.0835, 0.1792, 0.3089]]}}, "values": {"formation_energy_eV_per_atom": -1.788, "energy_above_hull_meV_per_atom": 71, "cohesive_energy_eV_per_atom": 5.87, "band_gap_eV": 0.0, "states_at_fermi_level_per_eV_per_atom": 0.61, "unenhanced_sommerfeld_coefficient_mJ_per_K2_per_mol_of_atoms": 1.44, "density_g_per_cm3": 8.28, "volume_Å3_per_atom": 20.31, "magnetic_order": "antiferromagnetic", "kind_of_order_is_decided_in_this_method": true, "net_moment_μB_per_formula_unit": 0.0, "formation_energy_with_spin_orbit_eV_per_atom": -1.79, "band_gap_with_spin_orbit_eV": 0.0, "states_at_fermi_level_with_spin_orbit_per_eV_per_atom": 0.97, "dimensions_of_bonding": 3, "is_polar": true, "nearest_neighbours_Å": {"Li–S": 2.65, "Pa–S": 2.74}, "neighbours": {"Li": "6 S (2 at 2.65, 2 at 2.67 and 2 at 3.01 Å) [2 more S at 3.23 Å]", "Pa1": "8 S at 2.74 to 2.96 Å", "Pa2 and Pa3": "8 S at 2.78 to 3.02 Å", "S1 and S4": "1 Li at 2.65 to 2.67 Å and 5 Pa at 2.78 to 3.02 Å", "S2": "5 Pa at 2.75 to 2.93 Å and 1 Li at 3.01 Å", "S3": "5 Pa at 2.74 to 2.91 Å"}, "shortest_distances_of_other_pairs_Å": {"Pa–Pa": 3.75, "Li–Pa": 3.76}, "lowest_mixture_of_other_formulas": [{"formula": "Pa2S3", "space_group": "Pnma", "share_of_atoms": 0.893, "formation_energy_eV_per_atom": -1.901, "structure_is_by_analogy": true}, {"formula": "Li2S", "space_group": "Fm-3m", "share_of_atoms": 0.107, "formation_energy_eV_per_atom": -1.511, "structure_is_from": "the Materials Project"}], "energy_above_that_mixture_meV_per_atom": 71}, "notes_on_the_results": {"notes": ["The states at the Fermi level are averaged over about 0.1 eV. Its bands overlap so little that this average may be what gives it most of them, so they and the Sommerfeld coefficient are only rough.", "The crystal's relaxation began in space group I-4 with 14 atoms in the primitive cell, and didn't keep that symmetry.", "Through its 6 S, Li shares faces with 4 Pa, edges with 4 Pa, and corners with 10 Pa. Through its 8 S, Pa1 shares faces with 8 Pa, edges with 2 Li, and corners with 2 Li and 8 Pa. Through its 8 S, Pa2 shares faces with 1 Li and 6 Pa, edges with 4 Pa, and corners with 3 Li and 6 Pa. Through its 8 S, Pa3 shares faces with 1 Li and 6 Pa, edges with 1 Li and 4 Pa, and corners with 1 Li and 6 Pa.", "Any gap is under 0.05 eV, as the valence and conduction bands touch or nearly do. r²SCAN puts the filled 5f levels of protactinium too high and the empty ones too low, which can close a gap.", "Spin–orbit coupling's change in the states at the Fermi level is so large that it may come from a sharp peak in the density of states, and is then unreliable."]}, "run_times": {"relaxation_and_ground_state": ["The learned potential PET-MAD, first guess at the structure, which DFT may not use (14 atoms): 10 s on 4 vCPUs (AMD EPYC).", "r²SCAN single point, 7 runs (14 atoms): from 20 s (108 k-points, light settings) to 2.2 min (108 k-points, spin-polarised, light settings) on 4 vCPUs (Intel Xeon), summing to 8.2 min.", "r²SCAN single point, 15 runs (spin-polarised): from 12 s (14 atoms, 45 k-points, light settings) to 4.5 min (28 atoms, 144 k-points) on 16 vCPUs, summing to 16 min.", "r²SCAN relaxation, 2 runs (spin-polarised): 48 s (14 atoms, 192 k-points, 5 steps) and 2.5 min (28 atoms, 96 k-points, 6 steps) on 16 vCPUs (Intel Xeon).", "r²SCAN single point with band energies (28 atoms, 144 k-points, bands at 125 k-points, spin-polarised): 5.2 min on 16 vCPUs (Intel Xeon).", "r²SCAN single point with density of states (28 atoms, 32 k-points, 256-point k-mesh for the density of states, spin-polarised): 3.3 min on 16 vCPUs (Intel Xeon).", "r²SCAN+SOC single point with density of states (28 atoms, 32 k-points, 256-point k-mesh for the density of states): 5.9 min on 16 vCPUs (Intel Xeon).", "Together these used 9.6 vCPU-hours."]}}